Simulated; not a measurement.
{"formula": "Sc4SiPSe2", "space_group": "P2/m", "property": "relaxed structure and formation energy", "method": {"name": "r²SCAN", "program": "dft", "known_error": "On compounds other than oxides and halides in our tests, it missed measured formation enthalpies by 0.06 eV per atom and volumes by 1.6% on average. Its competing phases and elements may have used any of our builds. Put on one zero, their energies agreed within 0.13 meV per atom in nine of ten, but about one magnetic run in fifty ended in another state."}, "notes": ["A learned potential took the relaxation's first steps, and DFT finished it. No distortion of lower symmetry was looked for, except any that an order of spins or orbitals brings, so the crystal may be unstable against one.", "The hull is built from a list of measured and predicted phases of these elements, in the same method. Most of those were relaxed by a learned potential and then loosely by DFT, which in a few left the potential's cell as it was.", "In our tests the cohesive energies of 22 transition metals missed by 0.4 eV per atom on average, and a compound carries its elements' errors in proportion.", "The states at the Fermi level are averaged over about 0.1 eV.", "A label such as Sc1 counts that element's sites, in the structure's order.", "The formation energy is relative to hcp Sc (ferromagnetic in r²SCAN, unlike the real metal; the moments lower that metal by about 40 meV per Sc atom), diamond Si, black P (measured enthalpies usually start from red P or else from white P, which lies higher) and trigonal Se.", "Our list of phases has no other structure of this formula, so none was compared."], "values": {"formation_energy_eV_per_atom": -1.597, "energy_above_hull_meV_per_atom": 22, "cohesive_energy_eV_per_atom": 5.25, "band_gap_eV": 0.0, "states_at_fermi_level_per_eV_per_atom": 0.26, "unenhanced_sommerfeld_coefficient_mJ_per_K2_per_mol_of_atoms": 0.6, "density_g_per_cm3": 4.09, "volume_Å3_per_atom": 20.12, "magnetic_order": "none", "dimensions_of_bonding": 3, "is_polar": false, "nearest_neighbours_Å": {"Sc–P": 2.64, "Sc–Si": 2.65, "Sc–Se": 2.78}, "neighbours": {"Sc1": "2 P at 2.64 Å, 1 Si at 2.65 Å, 3 Se at 2.80 Å and 3 Sc (1 at 3.65 and 2 at 3.67 Å)", "Sc2": "1 P at 2.66 Å, 2 Si at 2.66 Å and 3 Se (2 at 2.78 and 1 at 2.79 Å) [ScPSe₃, with angles of 87, 91 and 176°]", "Si": "6 Sc (2 at 2.65 and 4 at 2.66 Å) [octahedron]", "P": "6 Sc (4 at 2.64 and 2 at 2.66 Å)", "Se1": "6 Sc (2 at 2.79 and 4 at 2.80 Å)", "Se2": "6 Sc (4 at 2.78 and 2 at 2.80 Å)"}, "shortest_distances_of_other_pairs_Å": {"Si–Si": 3.83}, "lowest_mixture_of_other_formulas": [{"formula": "Sc2PSe", "space_group": "P6_3/mmc", "share_of_atoms": 0.5, "formation_energy_eV_per_atom": -1.861, "structure_is_by_analogy": true}, {"formula": "Sc3SiSe2", "space_group": "C2/c", "share_of_atoms": 0.375, "formation_energy_eV_per_atom": -1.545, "structure_is_from": "Alexandria"}, {"formula": "ScSi", "space_group": "Cmcm", "share_of_atoms": 0.125, "formation_energy_eV_per_atom": -0.87, "structure_is_from": "the Materials Project"}], "energy_above_that_mixture_meV_per_atom": 22}, "structure": {"cell": {"a": 6.638, "b": 3.826, "c": 6.71, "beta": 109.19}, "sites": [["Sc", "2m", 0.2572, 0, 0.7707], ["Sc", "2n", 0.2452, 0.5, 0.2333], ["Si", "1a", 0, 0, 0], ["P", "1e", 0.5, 0.5, 0], ["Se", "1f", 0, 0.5, 0.5], ["Se", "1g", 0.5, 0, 0.5]], "relaxed_in": "r²SCAN", "before_relaxation": {"source": "a calculated one from the Alexandria database", "space_group": "P2/m", "cell": {"a": 6.639, "b": 3.826, "c": 6.712, "beta": 109.13}, "sites": [["Sc", "2m", 0.2578, 0, 0.7706], ["Sc", "2n", 0.2457, 0.5, 0.2336], ["Si", "1a", 0, 0, 0], ["P", "1e", 0.5, 0.5, 0], ["Se", "1f", 0, 0.5, 0.5], ["Se", "1g", 0.5, 0, 0.5]]}}, "notes_on_the_results": {"notes": ["Through its 2 P and 3 Se, Sc1 shares edges with 8 Sc, and corners with 9 Sc (Sc–P/Se–Sc 87 to 180°). Through its 1 P and 3 Se, Sc2 shares edges with 5 Sc, and corners with 10 Sc (Sc–P/Se–Sc 87 to 180°). That count leaves out Si.", "No lower state came from starting with parallel spins."]}, "run_times": {"relaxation_and_ground_state": ["The learned potential PET-MAD, first guess at the structure, which DFT may not use (8 atoms): 11 s on 4 vCPUs (AMD EPYC).", "r²SCAN single point, 4 runs (8 atoms): from 12 s (54 k-points, spin-polarised) to 21 s (224 k-points, spin-polarised, light settings) on 4 vCPUs (AMD EPYC), summing to 66 s.", "r²SCAN single point (8 atoms, 560 k-points): 11 s on 16 vCPUs (AMD EPYC).", "r²SCAN relaxation (8 atoms, 240 k-points, 5 steps): 11 s on 16 vCPUs (AMD EPYC).", "r²SCAN single point with band energies (8 atoms, 250 k-points, bands at 384 k-points): 13 s on 16 vCPUs (AMD EPYC).", "Together these used 14 vCPU-minutes."]}}